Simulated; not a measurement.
{"material": "amorphous Al₀.₈Ca₀.₂O₁.₄ on 4H-SiC", "family": "amorphous insulators on GaN and silicon carbide", "design": {"channel": "4H-SiC", "host": "Al", "guest": "Ca", "share": 0.2, "nitrogen": 0}, "what": "one periodic stack of amorphous Al₀.₈Ca₀.₂O₁.₄ and 4H-SiC(0001), with two interfaces", "formula": "Al36Ca9C120H24O75Si120", "method": "Quenched from the melt with the learned potential PET-MAD, and partly relaxed in r²SCAN with the channel's inner planes held. The barriers use this stack's line-up, HSE06 edges for the channel, and dielectric-dependent PBE0 edges for the vibrating glass. The channel is two mirrored halves, whose backs are capped with hydrogen and face each other across a gap.", "check_against_measurements": {"summary": "Barriers for holes were compared with 18 photoemission values from three groups, mostly of simple oxides on GaN. A change of insulator within one group's values was 0.63 eV off, against 1.03 eV for predicting no change, but among the metal oxides alone it was hardly better than predicting no change. Barriers for electrons failed the same check (1.6 eV off, no better than no change), and oxynitrides, the interface's own dipole and the other properties are unchecked.", "properties": {"barrier for holes": {"bar": "missed, with an error in a change of 0.63 eV, where 0.5 was allowed and predicting no change gives 1.03", "least_change_taken_as_resolved": "0.65 eV"}}, "failed": {"barrier for electrons": "an error in a change of 1.63 eV, against a bar of 0.50 and 1.60 for predicting no change"}}, "known_limit": "Against 12 measured cases on GaN and SiC, ten of this method's conduction edges were within about 0.8 eV, as often high as low. MgO's was about 3 eV too low, and that of an oxide of Al and Ti 1.5 eV too high. So a change in the barrier for electrons between insulators was no better than predicting none.", "caveats": ["By our own rule, a cell is partly crystallised if its cations' strongest Bragg peak is over half a perfect crystal's. Glassy ones have 0.15 to 0.4 of it, and some lie between.", "The hybrid's gaps of these glasses can miss those of real films by about 2 eV either way. Silica's is 9.9 eV against a measured 8.9 (Afanas'ev and Stesmans, 2000), and MgO's barriers on GaN are 2.3 eV for holes and 0.1 for electrons, against a measured 1.2 and 2.8 (Supardan and colleagues, 2019)."], "against_photoemission": "This very pair wasn't compared. In the check's Al₂O₃ on 4H-SiC, the insulator's conduction edge over the channel's valence edge is 0.82 eV below one group's measured value, and the barrier for holes is 0.71 eV above one group's measured value. This design may miss by another amount.", "quench_ps": 13.8, "partly_crystallised": false, "strongest_bragg_peak_of_the_cations": 0.219, "barriers_ev": {"electrons": 1.126, "holes": 2.722}, "r2scan_gap_at_one_k_point_ev": 2.946, "largest_force_left_ev_angstrom": 0.1, "structure_from_learned_potential": {"lattice_angstrom": [[9.228, 5.328, 0.0], [-9.228, 5.328, 0.0], [0.0, 0.0, 44.894]], "sites_fractional": [["Si", 0.9981, 0.4997, 0.6097], ["Si", 0.1618, 0.8277, 0.6084], ["Si", 0.9983, 0.005, 0.6129], ["Si", 0.1639, 0.3314, 0.6095], ["Si", 0.334, 0.667, 0.6094], ["Si", 0.3291, 0.1563, 0.6133], ["Si", 0.5051, 0.5019, 0.6122], ["Si", 0.6631, 0.8375, 0.6102], ["Si", 0.4991, 0.996, 0.6081], ["Si", 0.6639, 0.3362, 0.61], ["Si", 0.8326, 0.6668, 0.6114], ["Si", 0.8351, 0.1746, 0.6102], ["C", 0.1648, 0.6634, 0.5957], ["C", 0.331, 0.9962, 0.5959], ["C", 0.1671, 0.1643, 0.5976], ["C", 0.3352, 0.4988, 0.5974], ["C", 0.4986, 0.8318, 0.5944], ["C", 0.4945, 0.3295, 0.598], ["C", 0.6681, 0.6697, 0.5975], ["C", 0.8332, 0.0045, 0.5974], ["C", 0.6658, 0.1686, 0.597], ["C", 0.8317, 0.5014, 0.596], ["C", 0.9968, 0.8354, 0.5978], ["C", 0.0002, 0.3357, 0.5953], ["Si", 0.1664, 0.6659, 0.5539], ["Si", 0.3327, 0.9997, 0.5541], ["Si", 0.167, 0.1657, 0.555], ["Si", 0.3341, 0.4997, 0.5547], ["Si", 0.4997, 0.8329, 0.5534], ["Si", 0.4982, 0.3323, 0.5551], ["Si", 0.667, 0.6671, 0.5548], ["Si", 0.8337, 0.001, 0.5548], ["Si", 0.6669, 0.1673, 0.5543], ["Si", 0.8329, 0.5005, 0.5542], ["Si", 0.9988, 0.834, 0.5548], ["Si", 0.9999, 0.3338, 0.5538], ["C", 0.1667, 0.5, 0.5404], ["C", 0.3333, 0.8333, 0.5404], ["C", 0.1667, 1.0, 0.5404], ["C", 0.3333, 0.3333, 0.5404], ["C", 0.5, 0.6667, 0.5404], ["C", 0.5, 0.1667, 0.5404], ["C", 0.6667, 0.5, 0.5404], ["C", 0.8333, 0.8333, 0.5404], ["C", 0.6667, 1.0, 0.5404], ["C", 0.8333, 0.3333, 0.5404], ["C", 0.0, 0.6667, 0.5404], ["C", 0.0, 0.1667, 0.5404], ["Si", 0.1667, 0.5, 0.4983], ["Si", 0.3333, 0.8333, 0.4983], ["Si", 0.1667, 1.0, 0.4983], ["Si", 0.3333, 0.3333, 0.4983], ["Si", 0.5, 0.6667, 0.4983], ["Si", 0.5, 0.1667, 0.4983], ["Si", 0.6667, 0.5, 0.4983], ["Si", 0.8333, 0.8333, 0.4983], ["Si", 0.6667, 1.0, 0.4983], ["Si", 0.8333, 0.3333, 0.4983], ["Si", 0.0, 0.6667, 0.4983], ["Si", 0.0, 0.1667, 0.4983], ["C", 0.1667, 0.6667, 0.4842], ["C", 0.3333, 0.0, 0.4842], ["C", 0.1667, 0.1667, 0.4842], ["C", 0.3333, 0.5, 0.4842], ["C", 0.5, 0.8333, 0.4842], ["C", 0.5, 0.3333, 0.4842], ["C", 0.6667, 0.6667, 0.4842], ["C", 0.8333, 0.0, 0.4842], ["C", 0.6667, 0.1667, 0.4842], ["C", 0.8333, 0.5, 0.4842], ["C", 0.0, 0.8333, 0.4842], ["C", 0.0, 0.3333, 0.4842], ["Si", 0.1667, 0.6667, 0.4422], ["Si", 0.3333, 0.0, 0.4422], ["Si", 0.1667, 0.1667, 0.4422], ["Si", 0.3333, 0.5, 0.4422], ["Si", 0.5, 0.8333, 0.4422], ["Si", 0.5, 0.3333, 0.4422], ["Si", 0.6667, 0.6667, 0.4422], ["Si", 0.8333, 0.0, 0.4422], ["Si", 0.6667, 0.1667, 0.4422], ["Si", 0.8333, 0.5, 0.4422], ["Si", 0.0, 0.8333, 0.4422], ["Si", 0.0, 0.3333, 0.4422], ["C", 1.0, 0.5, 0.4283], ["C", 0.1667, 0.8333, 0.4283], ["C", 0.0, 0.0, 0.4283], ["C", 0.1667, 0.3333, 0.4283], ["C", 0.3333, 0.6667, 0.4283], ["C", 0.3333, 0.1667, 0.4283], ["C", 0.5, 0.5, 0.4283], ["C", 0.6667, 0.8333, 0.4283], ["C", 0.5, 1.0, 0.4283], ["C", 0.6667, 0.3333, 0.4283], ["C", 0.8333, 0.6667, 0.4283], ["C", 0.8333, 0.1667, 0.4283], ["Si", 1.0, 0.5, 0.3861], ["Si", 0.1667, 0.8333, 0.3861], ["Si", 0.0, 0.0, 0.3861], ["Si", 0.1667, 0.3333, 0.3861], ["Si", 0.3333, 0.6667, 0.3861], ["Si", 0.3333, 0.1667, 0.3861], ["Si", 0.5, 0.5, 0.3861], ["Si", 0.6667, 0.8333, 0.3861], ["Si", 0.5, 1.0, 0.3861], ["Si", 0.6667, 0.3333, 0.3861], ["Si", 0.8333, 0.6667, 0.3861], ["Si", 0.8333, 0.1667, 0.3861], ["C", 0.1667, 0.6667, 0.372], ["C", 0.3333, 0.0, 0.372], ["C", 0.1667, 0.1667, 0.372], ["C", 0.3333, 0.5, 0.372], ["C", 0.5, 0.8333, 0.372], ["C", 0.5, 0.3333, 0.372], ["C", 0.6667, 0.6667, 0.372], ["C", 0.8333, 0.0, 0.372], ["C", 0.6667, 0.1667, 0.372], ["C", 0.8333, 0.5, 0.372], ["C", 0.0, 0.8333, 0.372], ["C", 0.0, 0.3333, 0.372], ["H", 0.1667, 0.6667, 0.3482], ["H", 0.3333, 0.0, 0.3482], ["H", 0.1667, 0.1667, 0.3482], ["H", 0.3333, 0.5, 0.3482], ["H", 0.5, 0.8333, 0.3482], ["H", 0.5, 0.3333, 0.3482], ["H", 0.6667, 0.6667, 0.3482], ["H", 0.8333, 0.0, 0.3482], ["H", 0.6667, 0.1667, 0.3482], ["H", 0.8333, 0.5, 0.3482], ["H", 0.0, 0.8333, 0.3482], ["H", 0.0, 0.3333, 0.3482], ["Si", 0.0051, 0.5055, 0.0009], ["Si", 0.1722, 0.8421, 0.002], ["Si", 0.0014, 0.002, 0.0003], ["Si", 0.17, 0.3398, 0.0001], ["Si", 0.3373, 0.6747, 0.001], ["Si", 0.3446, 0.1726, 0.9995], ["Si", 0.5017, 0.5043, 0.9986], ["Si", 0.6705, 0.8368, 0.9985], ["Si", 0.5028, 0.0029, 0.9999], ["Si", 0.6714, 0.3338, 0.9985], ["Si", 0.8394, 0.672, 0.9995], ["Si", 0.8395, 0.1729, 0.999], ["C", 0.1698, 0.6725, 0.0148], ["C", 0.3381, 0.0057, 0.015], ["C", 0.172, 0.1709, 0.012], ["C", 0.3363, 0.5041, 0.0143], ["C", 0.5059, 0.8379, 0.0138], ["C", 0.5074, 0.3399, 0.0129], ["C", 0.6708, 0.6695, 0.0126], ["C", 0.8361, 0.0046, 0.0134], ["C", 0.6718, 0.1702, 0.0137], ["C", 0.8353, 0.503, 0.0129], ["C", 0.0017, 0.8367, 0.015], ["C", 0.0042, 0.3379, 0.014], ["Si", 0.1672, 0.6675, 0.0565], ["Si", 0.3343, 0.0011, 0.0564], ["Si", 0.1678, 0.1674, 0.0555], ["Si", 0.3338, 0.5005, 0.0561], ["Si", 0.5015, 0.8343, 0.0559], ["Si", 0.5016, 0.3346, 0.0555], ["Si", 0.6674, 0.667, 0.0555], ["Si", 0.8332, 0.0007, 0.0557], ["Si", 0.6676, 0.1672, 0.0557], ["Si", 0.8329, 0.5003, 0.0558], ["Si", 0.9996, 0.8336, 0.0566], ["Si", 0.0007, 0.334, 0.0562], ["C", 0.1667, 0.5, 0.07], ["C", 0.3333, 0.8333, 0.07], ["C", 0.1667, 1.0, 0.07], ["C", 0.3333, 0.3333, 0.07], ["C", 0.5, 0.6667, 0.07], ["C", 0.5, 0.1667, 0.07], ["C", 0.6667, 0.5, 0.07], ["C", 0.8333, 0.8333, 0.07], ["C", 0.6667, 1.0, 0.07], ["C", 0.8333, 0.3333, 0.07], ["C", 0.0, 0.6667, 0.07], ["C", 0.0, 0.1667, 0.07], ["Si", 0.1667, 0.5, 0.1122], ["Si", 0.3333, 0.8333, 0.1122], ["Si", 0.1667, 1.0, 0.1122], ["Si", 0.3333, 0.3333, 0.1122], ["Si", 0.5, 0.6667, 0.1122], ["Si", 0.5, 0.1667, 0.1122], ["Si", 0.6667, 0.5, 0.1122], ["Si", 0.8333, 0.8333, 0.1122], ["Si", 0.6667, 1.0, 0.1122], ["Si", 0.8333, 0.3333, 0.1122], ["Si", 0.0, 0.6667, 0.1122], ["Si", 0.0, 0.1667, 0.1122], ["C", 0.1667, 0.6667, 0.1262], ["C", 0.3333, 0.0, 0.1262], ["C", 0.1667, 0.1667, 0.1262], ["C", 0.3333, 0.5, 0.1262], ["C", 0.5, 0.8333, 0.1262], ["C", 0.5, 0.3333, 0.1262], ["C", 0.6667, 0.6667, 0.1262], ["C", 0.8333, 0.0, 0.1262], ["C", 0.6667, 0.1667, 0.1262], ["C", 0.8333, 0.5, 0.1262], ["C", 0.0, 0.8333, 0.1262], ["C", 0.0, 0.3333, 0.1262], ["Si", 0.1667, 0.6667, 0.1683], ["Si", 0.3333, 0.0, 0.1683], ["Si", 0.1667, 0.1667, 0.1683], ["Si", 0.3333, 0.5, 0.1683], ["Si", 0.5, 0.8333, 0.1683], ["Si", 0.5, 0.3333, 0.1683], ["Si", 0.6667, 0.6667, 0.1683], ["Si", 0.8333, 0.0, 0.1683], ["Si", 0.6667, 0.1667, 0.1683], ["Si", 0.8333, 0.5, 0.1683], ["Si", 0.0, 0.8333, 0.1683], ["Si", 0.0, 0.3333, 0.1683], ["C", 1.0, 0.5, 0.1822], ["C", 0.1667, 0.8333, 0.1822], ["C", 0.0, 0.0, 0.1822], ["C", 0.1667, 0.3333, 0.1822], ["C", 0.3333, 0.6667, 0.1822], ["C", 0.3333, 0.1667, 0.1822], ["C", 0.5, 0.5, 0.1822], ["C", 0.6667, 0.8333, 0.1822], ["C", 0.5, 1.0, 0.1822], ["C", 0.6667, 0.3333, 0.1822], ["C", 0.8333, 0.6667, 0.1822], ["C", 0.8333, 0.1667, 0.1822], ["Si", 1.0, 0.5, 0.2243], ["Si", 0.1667, 0.8333, 0.2243], ["Si", 0.0, 0.0, 0.2243], ["Si", 0.1667, 0.3333, 0.2243], ["Si", 0.3333, 0.6667, 0.2243], ["Si", 0.3333, 0.1667, 0.2243], ["Si", 0.5, 0.5, 0.2243], ["Si", 0.6667, 0.8333, 0.2243], ["Si", 0.5, 1.0, 0.2243], ["Si", 0.6667, 0.3333, 0.2243], ["Si", 0.8333, 0.6667, 0.2243], ["Si", 0.8333, 0.1667, 0.2243], ["C", 0.1667, 0.6667, 0.2384], ["C", 0.3333, 0.0, 0.2384], ["C", 0.1667, 0.1667, 0.2384], ["C", 0.3333, 0.5, 0.2384], ["C", 0.5, 0.8333, 0.2384], ["C", 0.5, 0.3333, 0.2384], ["C", 0.6667, 0.6667, 0.2384], ["C", 0.8333, 0.0, 0.2384], ["C", 0.6667, 0.1667, 0.2384], ["C", 0.8333, 0.5, 0.2384], ["C", 0.0, 0.8333, 0.2384], ["C", 0.0, 0.3333, 0.2384], ["H", 0.1667, 0.6667, 0.2622], ["H", 0.3333, 0.0, 0.2622], ["H", 0.1667, 0.1667, 0.2622], ["H", 0.3333, 0.5, 0.2622], ["H", 0.5, 0.8333, 0.2622], ["H", 0.5, 0.3333, 0.2622], ["H", 0.6667, 0.6667, 0.2622], ["H", 0.8333, 0.0, 0.2622], ["H", 0.6667, 0.1667, 0.2622], ["H", 0.8333, 0.5, 0.2622], ["H", 0.0, 0.8333, 0.2622], ["H", 0.0, 0.3333, 0.2622], ["Ca", 0.7913, 0.8498, 0.6826], ["Al", 0.5004, 0.1445, 0.9416], ["O", 0.8521, 0.0763, 0.6941], ["O", 0.9764, 0.9442, 0.7951], ["O", 0.5288, 0.51, 0.6484], ["O", 0.2153, 0.4537, 0.7582], ["Ca", 0.9017, 0.6905, 0.7985], ["O", 0.6866, 0.8309, 0.9623], ["O", 0.3848, 0.0243, 0.7883], ["O", 0.8634, 0.8684, 0.9067], ["O", 0.2901, 0.7757, 0.7502], ["O", 0.2422, 0.5104, 0.9158], ["Al", 0.73, 0.1525, 0.8366], ["Al", 0.0338, 0.6805, 0.9493], ["Ca", 0.186, 0.0414, 0.9342], ["O", 0.676, 0.5119, 0.819], ["O", 0.9369, 0.3669, 0.9129], ["O", 0.3834, 0.0006, 0.8559], ["Al", 0.0031, 0.3399, 0.8136], ["Al", 0.5196, 0.7971, 0.8095], ["O", 0.4206, 0.8119, 0.894], ["Al", 0.2429, 0.321, 0.7785], ["O", 0.6714, 0.3504, 0.6468], ["Al", 0.9406, 0.4342, 0.8761], ["O", 0.5114, 0.3623, 0.698], ["O", 0.666, 0.3405, 0.7461], ["Al", 0.0789, 0.3376, 0.9274], ["Al", 0.5538, 0.2415, 0.716], ["Al", 0.4855, 0.8154, 0.6681], ["O", 0.8507, 0.0647, 0.7532], ["Ca", 0.1964, 0.0998, 0.7106], ["O", 0.932, 0.0223, 0.8518], ["Al", 0.8432, 0.7072, 0.7369], ["O", 0.6472, 0.8492, 0.6459], ["O", 0.3454, 0.674, 0.6454], ["O", 0.1157, 0.7902, 0.828], ["O", 0.645, 0.9803, 0.8096], ["O", 0.3396, 0.7567, 0.8135], ["O", 0.0024, 0.5171, 0.9645], ["Al", 0.7329, 0.0745, 0.778], ["O", 0.9905, 0.9868, 0.9638], ["O", 0.1565, 0.8142, 0.6451], ["O", 0.486, 0.9762, 0.6445], ["O", 0.6572, 0.0331, 0.867], ["Al", 0.7846, 0.2657, 0.9375], ["O", 0.7286, 0.6379, 0.7055], ["O", 0.1857, 0.5532, 0.7056], ["O", 0.3878, 0.0784, 0.9088], ["O", 0.4827, 0.5074, 0.9623], ["O", 0.8249, 0.5057, 0.8703], ["Al", 0.3348, 0.1303, 0.8709], ["Al", 0.5799, 0.5851, 0.7992], ["O", 0.1297, 0.2742, 0.6999], ["Al", 0.3403, 0.528, 0.9492], ["O", 0.9587, 0.8951, 0.7309], ["O", 0.6432, 0.2524, 0.8333], ["Al", 0.8387, 0.8436, 0.9456], ["Al", 0.9944, 0.0414, 0.8879], ["Ca", 0.3254, 0.4881, 0.6746], ["O", 0.0784, 0.7484, 0.6993], ["O", 0.3905, 0.086, 0.7268], ["Al", 0.9848, 0.6436, 0.6688], ["Al", 0.9827, 0.0158, 0.7598], ["O", 0.8525, 0.2087, 0.6471], ["Al", 0.9975, 0.1812, 0.6687], ["O", 0.8384, 0.6603, 0.6492], ["Al", 0.288, 0.9674, 0.8219], ["O", 0.3652, 0.8648, 0.6901], ["Al", 0.4146, 0.9743, 0.7531], ["Al", 0.8424, 0.4448, 0.7321], ["O", 0.5825, 0.7011, 0.8297], ["Al", 0.6564, 0.4966, 0.6755], ["Al", 0.7757, 0.132, 0.7216], ["O", 0.3696, 0.1767, 0.9633], ["O", 0.9227, 0.6088, 0.7516], ["Ca", 0.5232, 0.5907, 0.7344], ["O", 0.3193, 0.1135, 0.6498], ["O", 0.866, 0.692, 0.9607], ["O", 0.1076, 0.5274, 0.8033], ["O", 0.7142, 0.6713, 0.7679], ["O", 0.8371, 0.4773, 0.6913], ["O", 0.1047, 0.7058, 0.9138], ["O", 0.1625, 0.8432, 0.9657], ["Al", 0.2451, 0.6706, 0.9007], ["O", 0.9211, 0.3054, 0.8494], ["O", 0.4967, 0.0083, 0.9644], ["Al", 0.3232, 0.9529, 0.6613], ["O", 0.9177, 0.3273, 0.7306], ["O", 0.6719, 0.3146, 0.961], ["O", 0.1141, 0.2599, 0.809], ["O", 0.1618, 0.1669, 0.7559], ["O", 0.9851, 0.5011, 0.6465], ["O", 0.8598, 0.1958, 0.9626], ["Al", 0.0621, 0.0758, 0.8232], ["Al", 0.1741, 0.6628, 0.8314], ["O", 0.8332, 0.2337, 0.7978], ["O", 0.6773, 0.1955, 0.6966], ["Ca", 0.0064, 0.7656, 0.8763], ["O", 0.145, 0.3205, 0.6454], ["O", 0.6375, 0.152, 0.916], ["O", 0.1443, 0.0142, 0.8848], ["O", 0.5163, 0.7192, 0.6963], ["O", 0.1776, 0.3611, 0.9627], ["O", 0.4689, 0.6842, 0.7772], ["O", 0.6098, 0.047, 0.7487], ["Al", 0.7934, 0.3185, 0.6679], ["O", 0.0624, 0.1843, 0.9121], ["Al", 0.5008, 0.0094, 0.8877], ["Al", 0.2789, 0.6355, 0.7764], ["Al", 0.2224, 0.7291, 0.7122], ["O", 0.9907, 0.0227, 0.6496], ["O", 0.2359, 0.0996, 0.8307], ["Ca", 0.5491, 0.2797, 0.7907], ["Ca", 0.6511, 0.8306, 0.8741], ["Al", 0.1045, 0.3896, 0.7247], ["O", 0.1285, 0.5849, 0.8671], ["Al", 0.6468, 0.3992, 0.8518], ["O", 0.3368, 0.6734, 0.9649], ["O", 0.4736, 0.3146, 0.8681], ["O", 0.431, 0.4151, 0.7842]]}, "structure_after_r2scan": {"lattice_angstrom": [[9.228, 5.328, 0.0], [-9.228, 5.328, 0.0], [0.0, 0.0, 44.894]], "sites_fractional": [["Si", 0.9974, 0.4981, 0.6098], ["Si", 0.1608, 0.826, 0.6087], ["Si", 0.9969, 0.0017, 0.6127], ["Si", 0.1615, 0.3281, 0.6097], ["Si", 0.3322, 0.6644, 0.6094], ["Si", 0.3281, 0.154, 0.6133], ["Si", 0.503, 0.4989, 0.6122], ["Si", 0.6615, 0.8348, 0.6103], ["Si", 0.4976, 0.9934, 0.6083], ["Si", 0.6625, 0.3336, 0.6099], ["Si", 0.8314, 0.6642, 0.6115], ["Si", 0.8336, 0.1719, 0.6101], ["C", 0.1641, 0.6623, 0.5957], ["C", 0.3302, 0.9944, 0.5959], ["C", 0.166, 0.1621, 0.5976], ["C", 0.3331, 0.4961, 0.5976], ["C", 0.4973, 0.8298, 0.5945], ["C", 0.4937, 0.3276, 0.598], ["C", 0.6667, 0.6674, 0.5976], ["C", 0.8317, 0.0021, 0.5975], ["C", 0.6642, 0.1662, 0.5971], ["C", 0.8303, 0.4989, 0.5961], ["C", 0.9958, 0.8331, 0.5977], ["C", 0.9987, 0.3336, 0.5954], ["Si", 0.1663, 0.6656, 0.554], ["Si", 0.3326, 0.9992, 0.5541], ["Si", 0.1669, 0.1653, 0.555], ["Si", 0.3337, 0.499, 0.5549], ["Si", 0.4994, 0.8324, 0.5535], ["Si", 0.4979, 0.3318, 0.5551], ["Si", 0.6669, 0.6667, 0.555], ["Si", 0.8334, 0.0006, 0.5549], ["Si", 0.6666, 0.1667, 0.5544], ["Si", 0.8327, 0.5001, 0.5543], ["Si", 0.9987, 0.8336, 0.5549], ["Si", 0.9997, 0.3335, 0.554], ["C", 0.1667, 0.5, 0.5404], ["C", 0.3333, 0.8333, 0.5404], ["C", 0.1667, 1.0, 0.5404], ["C", 0.3333, 0.3333, 0.5404], ["C", 0.5, 0.6667, 0.5404], ["C", 0.5, 0.1667, 0.5404], ["C", 0.6667, 0.5, 0.5404], ["C", 0.8333, 0.8333, 0.5404], ["C", 0.6667, 1.0, 0.5404], ["C", 0.8333, 0.3333, 0.5404], ["C", 0.0, 0.6667, 0.5404], ["C", 0.0, 0.1667, 0.5404], ["Si", 0.1667, 0.5, 0.4983], ["Si", 0.3333, 0.8333, 0.4983], ["Si", 0.1667, 1.0, 0.4983], ["Si", 0.3333, 0.3333, 0.4983], ["Si", 0.5, 0.6667, 0.4983], ["Si", 0.5, 0.1667, 0.4983], ["Si", 0.6667, 0.5, 0.4983], ["Si", 0.8333, 0.8333, 0.4983], ["Si", 0.6667, 1.0, 0.4983], ["Si", 0.8333, 0.3333, 0.4983], ["Si", 0.0, 0.6667, 0.4983], ["Si", 0.0, 0.1667, 0.4983], ["C", 0.1667, 0.6667, 0.4842], ["C", 0.3333, 0.0, 0.4842], ["C", 0.1667, 0.1667, 0.4842], ["C", 0.3333, 0.5, 0.4842], ["C", 0.5, 0.8333, 0.4842], ["C", 0.5, 0.3333, 0.4842], ["C", 0.6667, 0.6667, 0.4842], ["C", 0.8333, 0.0, 0.4842], ["C", 0.6667, 0.1667, 0.4842], ["C", 0.8333, 0.5, 0.4842], ["C", 0.0, 0.8333, 0.4842], ["C", 0.0, 0.3333, 0.4842], ["Si", 0.1667, 0.6667, 0.4422], ["Si", 0.3333, 0.0, 0.4422], ["Si", 0.1667, 0.1667, 0.4422], ["Si", 0.3333, 0.5, 0.4422], ["Si", 0.5, 0.8333, 0.4422], ["Si", 0.5, 0.3333, 0.4422], ["Si", 0.6667, 0.6667, 0.4422], ["Si", 0.8333, 0.0, 0.4422], ["Si", 0.6667, 0.1667, 0.4422], ["Si", 0.8333, 0.5, 0.4422], ["Si", 0.0, 0.8333, 0.4422], ["Si", 0.0, 0.3333, 0.4422], ["C", 1.0, 0.5, 0.4283], ["C", 0.1667, 0.8333, 0.4283], ["C", 0.0, 0.0, 0.4283], ["C", 0.1667, 0.3333, 0.4283], ["C", 0.3333, 0.6667, 0.4283], ["C", 0.3333, 0.1667, 0.4283], ["C", 0.5, 0.5, 0.4283], ["C", 0.6667, 0.8333, 0.4283], ["C", 0.5, 1.0, 0.4283], ["C", 0.6667, 0.3333, 0.4283], ["C", 0.8333, 0.6667, 0.4283], ["C", 0.8333, 0.1667, 0.4283], ["Si", 1.0, 0.5, 0.3861], ["Si", 0.1667, 0.8333, 0.3861], ["Si", 0.0, 0.0, 0.3861], ["Si", 0.1667, 0.3333, 0.3861], ["Si", 0.3333, 0.6667, 0.3861], ["Si", 0.3333, 0.1667, 0.3861], ["Si", 0.5, 0.5, 0.3861], ["Si", 0.6667, 0.8333, 0.3861], ["Si", 0.5, 1.0, 0.3861], ["Si", 0.6667, 0.3333, 0.3861], ["Si", 0.8333, 0.6667, 0.3861], ["Si", 0.8333, 0.1667, 0.3861], ["C", 0.1667, 0.6667, 0.372], ["C", 0.3333, 0.0, 0.372], ["C", 0.1667, 0.1667, 0.372], ["C", 0.3333, 0.5, 0.372], ["C", 0.5, 0.8333, 0.372], ["C", 0.5, 0.3333, 0.372], ["C", 0.6667, 0.6667, 0.372], ["C", 0.8333, 0.0, 0.372], ["C", 0.6667, 0.1667, 0.372], ["C", 0.8333, 0.5, 0.372], ["C", 0.0, 0.8333, 0.372], ["C", 0.0, 0.3333, 0.372], ["H", 0.1667, 0.6667, 0.3482], ["H", 0.3333, 0.0, 0.3482], ["H", 0.1667, 0.1667, 0.3482], ["H", 0.3333, 0.5, 0.3482], ["H", 0.5, 0.8333, 0.3482], ["H", 0.5, 0.3333, 0.3482], ["H", 0.6667, 0.6667, 0.3482], ["H", 0.8333, 0.0, 0.3482], ["H", 0.6667, 0.1667, 0.3482], ["H", 0.8333, 0.5, 0.3482], ["H", 0.0, 0.8333, 0.3482], ["H", 0.0, 0.3333, 0.3482], ["Si", 0.0034, 0.5032, 0.001], ["Si", 0.17, 0.8391, 0.0018], ["Si", 0.9985, 0.9988, 0.0005], ["Si", 0.1673, 0.3358, 0.0007], ["Si", 0.3349, 0.6716, 0.0009], ["Si", 0.3419, 0.1694, 0.9995], ["Si", 0.4987, 0.5015, 0.9984], ["Si", 0.668, 0.8343, 0.9987], ["Si", 0.5007, 0.9998, 0.0], ["Si", 0.6685, 0.3308, 0.9984], ["Si", 0.8369, 0.6689, 0.9998], ["Si", 0.8381, 0.1713, 0.999], ["C", 0.1684, 0.6704, 0.0148], ["C", 0.3361, 0.0029, 0.0149], ["C", 0.1696, 0.1676, 0.0122], ["C", 0.3339, 0.5014, 0.0144], ["C", 0.5035, 0.8351, 0.0138], ["C", 0.505, 0.3375, 0.0128], ["C", 0.6683, 0.6668, 0.0126], ["C", 0.8341, 0.0029, 0.0133], ["C", 0.67, 0.1677, 0.0136], ["C", 0.8332, 0.5002, 0.0129], ["C", 1.0, 0.8342, 0.015], ["C", 0.0022, 0.3358, 0.0142], ["Si", 0.1671, 0.6673, 0.0564], ["Si", 0.3338, 0.0005, 0.0563], ["Si", 0.1673, 0.1666, 0.0555], ["Si", 0.3335, 0.5001, 0.0561], ["Si", 0.501, 0.8338, 0.0558], ["Si", 0.5013, 0.3343, 0.0554], ["Si", 0.6668, 0.6663, 0.0554], ["Si", 0.8328, 0.0005, 0.0556], ["Si", 0.6673, 0.1667, 0.0556], ["Si", 0.8325, 0.4998, 0.0557], ["Si", 0.9995, 0.8331, 0.0565], ["Si", 0.0003, 0.3337, 0.0562], ["C", 0.1667, 0.5, 0.07], ["C", 0.3333, 0.8333, 0.07], ["C", 0.1667, 1.0, 0.07], ["C", 0.3333, 0.3333, 0.07], ["C", 0.5, 0.6667, 0.07], ["C", 0.5, 0.1667, 0.07], ["C", 0.6667, 0.5, 0.07], ["C", 0.8333, 0.8333, 0.07], ["C", 0.6667, 1.0, 0.07], ["C", 0.8333, 0.3333, 0.07], ["C", 0.0, 0.6667, 0.07], ["C", 0.0, 0.1667, 0.07], ["Si", 0.1667, 0.5, 0.1122], ["Si", 0.3333, 0.8333, 0.1122], ["Si", 0.1667, 1.0, 0.1122], ["Si", 0.3333, 0.3333, 0.1122], ["Si", 0.5, 0.6667, 0.1122], ["Si", 0.5, 0.1667, 0.1122], ["Si", 0.6667, 0.5, 0.1122], ["Si", 0.8333, 0.8333, 0.1122], ["Si", 0.6667, 1.0, 0.1122], ["Si", 0.8333, 0.3333, 0.1122], ["Si", 0.0, 0.6667, 0.1122], ["Si", 0.0, 0.1667, 0.1122], ["C", 0.1667, 0.6667, 0.1262], ["C", 0.3333, 0.0, 0.1262], ["C", 0.1667, 0.1667, 0.1262], ["C", 0.3333, 0.5, 0.1262], ["C", 0.5, 0.8333, 0.1262], ["C", 0.5, 0.3333, 0.1262], ["C", 0.6667, 0.6667, 0.1262], ["C", 0.8333, 0.0, 0.1262], ["C", 0.6667, 0.1667, 0.1262], ["C", 0.8333, 0.5, 0.1262], ["C", 0.0, 0.8333, 0.1262], ["C", 0.0, 0.3333, 0.1262], ["Si", 0.1667, 0.6667, 0.1683], ["Si", 0.3333, 0.0, 0.1683], ["Si", 0.1667, 0.1667, 0.1683], ["Si", 0.3333, 0.5, 0.1683], ["Si", 0.5, 0.8333, 0.1683], ["Si", 0.5, 0.3333, 0.1683], ["Si", 0.6667, 0.6667, 0.1683], ["Si", 0.8333, 0.0, 0.1683], ["Si", 0.6667, 0.1667, 0.1683], ["Si", 0.8333, 0.5, 0.1683], ["Si", 0.0, 0.8333, 0.1683], ["Si", 0.0, 0.3333, 0.1683], ["C", 1.0, 0.5, 0.1822], ["C", 0.1667, 0.8333, 0.1822], ["C", 0.0, 0.0, 0.1822], ["C", 0.1667, 0.3333, 0.1822], ["C", 0.3333, 0.6667, 0.1822], ["C", 0.3333, 0.1667, 0.1822], ["C", 0.5, 0.5, 0.1822], ["C", 0.6667, 0.8333, 0.1822], ["C", 0.5, 1.0, 0.1822], ["C", 0.6667, 0.3333, 0.1822], ["C", 0.8333, 0.6667, 0.1822], ["C", 0.8333, 0.1667, 0.1822], ["Si", 1.0, 0.5, 0.2243], ["Si", 0.1667, 0.8333, 0.2243], ["Si", 0.0, 0.0, 0.2243], ["Si", 0.1667, 0.3333, 0.2243], ["Si", 0.3333, 0.6667, 0.2243], ["Si", 0.3333, 0.1667, 0.2243], ["Si", 0.5, 0.5, 0.2243], ["Si", 0.6667, 0.8333, 0.2243], ["Si", 0.5, 1.0, 0.2243], ["Si", 0.6667, 0.3333, 0.2243], ["Si", 0.8333, 0.6667, 0.2243], ["Si", 0.8333, 0.1667, 0.2243], ["C", 0.1667, 0.6667, 0.2384], ["C", 0.3333, 0.0, 0.2384], ["C", 0.1667, 0.1667, 0.2384], ["C", 0.3333, 0.5, 0.2384], ["C", 0.5, 0.8333, 0.2384], ["C", 0.5, 0.3333, 0.2384], ["C", 0.6667, 0.6667, 0.2384], ["C", 0.8333, 0.0, 0.2384], ["C", 0.6667, 0.1667, 0.2384], ["C", 0.8333, 0.5, 0.2384], ["C", 0.0, 0.8333, 0.2384], ["C", 0.0, 0.3333, 0.2384], ["H", 0.1667, 0.6667, 0.2622], ["H", 0.3333, 0.0, 0.2622], ["H", 0.1667, 0.1667, 0.2622], ["H", 0.3333, 0.5, 0.2622], ["H", 0.5, 0.8333, 0.2622], ["H", 0.5, 0.3333, 0.2622], ["H", 0.6667, 0.6667, 0.2622], ["H", 0.8333, 0.0, 0.2622], ["H", 0.6667, 0.1667, 0.2622], ["H", 0.8333, 0.5, 0.2622], ["H", 0.0, 0.8333, 0.2622], ["H", 0.0, 0.3333, 0.2622], ["Ca", 0.7835, 0.8369, 0.6824], ["Al", 0.4899, 0.1335, 0.9416], ["O", 0.8461, 0.0656, 0.694], ["O", 0.9639, 0.9287, 0.7953], ["O", 0.5232, 0.5034, 0.6486], ["O", 0.2028, 0.4384, 0.7584], ["Ca", 0.8863, 0.6736, 0.799], ["O", 0.6827, 0.8286, 0.9625], ["O", 0.3707, 0.0069, 0.7884], ["O", 0.855, 0.8586, 0.907], ["O", 0.2802, 0.761, 0.7501], ["O", 0.2258, 0.4976, 0.9168], ["Al", 0.7163, 0.1359, 0.8369], ["Al", 0.0282, 0.6756, 0.9493], ["Ca", 0.1786, 0.0413, 0.9344], ["O", 0.6614, 0.495, 0.8188], ["O", 0.9244, 0.3571, 0.9132], ["O", 0.3701, 0.9854, 0.856], ["Al", 0.9893, 0.3228, 0.8141], ["Al", 0.5045, 0.7792, 0.8103], ["O", 0.4067, 0.7966, 0.8942], ["Al", 0.2289, 0.3043, 0.7784], ["O", 0.6671, 0.3442, 0.6469], ["Al", 0.9284, 0.4203, 0.8762], ["O", 0.5019, 0.3475, 0.6979], ["O", 0.6548, 0.325, 0.7461], ["Al", 0.0615, 0.3243, 0.9296], ["Al", 0.5418, 0.2262, 0.7162], ["Al", 0.4824, 0.811, 0.6681], ["O", 0.8353, 0.046, 0.7533], ["Ca", 0.1814, 0.083, 0.7107], ["O", 0.9209, 0.0078, 0.8519], ["Al", 0.8298, 0.6907, 0.7371], ["O", 0.6439, 0.8446, 0.6461], ["O", 0.3432, 0.6694, 0.6456], ["O", 0.1025, 0.7751, 0.8284], ["O", 0.6285, 0.9623, 0.8098], ["O", 0.3242, 0.7374, 0.8136], ["O", 0.0012, 0.5146, 0.9647], ["Al", 0.7179, 0.056, 0.7782], ["O", 0.9847, 0.9814, 0.964], ["O", 0.1558, 0.8136, 0.6454], ["O", 0.4839, 0.9722, 0.6448], ["O", 0.6426, 0.0162, 0.8673], ["Al", 0.7729, 0.2562, 0.9375], ["O", 0.7169, 0.622, 0.7055], ["O", 0.1791, 0.5414, 0.7059], ["O", 0.3753, 0.0632, 0.909], ["O", 0.4765, 0.5022, 0.9622], ["O", 0.8129, 0.4916, 0.8698], ["Al", 0.3226, 0.1158, 0.8709], ["Al", 0.5642, 0.5682, 0.7993], ["O", 0.122, 0.2633, 0.6999], ["Al", 0.3305, 0.5183, 0.9495], ["O", 0.9447, 0.8782, 0.7311], ["O", 0.6307, 0.2367, 0.8332], ["Al", 0.8328, 0.8374, 0.9461], ["Al", 0.9836, 0.0323, 0.8882], ["Ca", 0.3187, 0.4809, 0.6743], ["O", 0.0709, 0.7365, 0.6995], ["O", 0.3777, 0.0718, 0.727], ["Al", 0.9765, 0.633, 0.669], ["Al", 0.9689, 0.999, 0.76], ["O", 0.8483, 0.2036, 0.6473], ["Al", 0.9919, 0.1724, 0.6685], ["O", 0.8357, 0.6554, 0.6493], ["Al", 0.2746, 0.9516, 0.822], ["O", 0.3586, 0.856, 0.69], ["Al", 0.4022, 0.9593, 0.7531], ["Al", 0.8314, 0.4295, 0.7323], ["O", 0.5688, 0.6842, 0.8302], ["Al", 0.6446, 0.4819, 0.6753], ["Al", 0.766, 0.1168, 0.7216], ["O", 0.3643, 0.1705, 0.9633], ["O", 0.909, 0.5925, 0.7519], ["Ca", 0.5133, 0.583, 0.7344], ["O", 0.319, 0.1103, 0.6496], ["O", 0.8614, 0.6872, 0.9609], ["O", 0.0914, 0.5098, 0.8035], ["O", 0.7009, 0.6555, 0.768], ["O", 0.8306, 0.464, 0.6916], ["O", 0.0917, 0.6949, 0.9133], ["O", 0.1581, 0.8384, 0.9654], ["Al", 0.2306, 0.6559, 0.9009], ["O", 0.9071, 0.2896, 0.8499], ["O", 0.4943, 0.003, 0.9646], ["Al", 0.3219, 0.9496, 0.6614], ["O", 0.9077, 0.3125, 0.7308], ["O", 0.6663, 0.309, 0.9611], ["O", 0.1007, 0.2438, 0.8091], ["O", 0.1472, 0.1506, 0.7557], ["O", 0.9856, 0.4997, 0.6463], ["O", 0.8597, 0.1962, 0.9623], ["Al", 0.0504, 0.0606, 0.8233], ["Al", 0.1584, 0.6456, 0.8315], ["O", 0.82, 0.2132, 0.7984], ["O", 0.6663, 0.1808, 0.6969], ["Ca", 0.9913, 0.7552, 0.8766], ["O", 0.1401, 0.3137, 0.6455], ["O", 0.627, 0.1435, 0.9157], ["O", 0.1341, 0.006, 0.8851], ["O", 0.5133, 0.7152, 0.6964], ["O", 0.1717, 0.3518, 0.9633], ["O", 0.4554, 0.6658, 0.7779], ["O", 0.5966, 0.031, 0.7488], ["Al", 0.7819, 0.3041, 0.6686], ["O", 0.048, 0.174, 0.9126], ["Al", 0.4867, 0.9936, 0.888], ["Al", 0.2657, 0.6195, 0.7766], ["Al", 0.2157, 0.7178, 0.7117], ["O", 0.9874, 0.0164, 0.6496], ["O", 0.2239, 0.0844, 0.8306], ["Ca", 0.535, 0.2634, 0.7909], ["Ca", 0.6385, 0.815, 0.8748], ["Al", 0.0951, 0.3769, 0.7247], ["O", 0.1159, 0.569, 0.8672], ["Al", 0.6345, 0.3836, 0.8517], ["O", 0.3316, 0.6663, 0.9649], ["O", 0.4624, 0.2991, 0.8684], ["O", 0.4163, 0.397, 0.7844]]}, "definitions": "The barrier for holes is the channel's valence edge less the insulator's, and that for electrons is the insulator's conduction edge less the channel's. By our own rule, the glass's valence edge passes over one filled level for every 20 anions, which in oxides usually puts it 0.2 to 0.7 eV under the highest, and with nitrogen can put it further. Its conduction edge passes over up to as many empty levels that are spread over fewer than ten atoms.", "run_times": ["r²SCAN and HSE06 on the channel's crystal (8 atoms): 8 s on 16 vCPUs (Intel Xeon).", "melt, quench and vibrations of the glass with PET-MAD, 6 runs (120 atoms): 2,624 to 3,227 s each on 4 vCPUs (AMD EPYC).", "r²SCAN relaxation of the glass in the DFT code, 6 runs (120 atoms): 98 to 275 s each on 16 vCPUs (AMD EPYC).", "levels of the glass in the DFT code, once with HSE06 and twice with dielectric-dependent PBE0, 6 runs (120 atoms): 168 to 495 s each on 16 vCPUs (AMD EPYC, Intel Xeon).", "melt and quench of the insulator on the channel with PET-MAD, 10 runs (288 atoms): 1,172 to 2,865 s each on 16 vCPUs (AMD EPYC).", "r²SCAN relaxation of the stack in the DFT code, 10 runs (384 atoms): 182 to 597 s each on 16 vCPUs (Intel Xeon)."]}